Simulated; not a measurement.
{"material": "amorphous SiO₂/largely crystalline HfO₂ with an oxide layer of 50% Nd and 50% W", "family": "dipole layers between amorphous silica and largely crystalline hafnia", "design": {"dopant": "W", "codopant": "Nd", "share": 50}, "added_cations_1e14_per_cm2": {"Nd": 3.63, "W": 3.63}, "method": "Learned potentials made this structure. NEP89 quenched the two films, and PET-MAD relaxed them, and then, with every mass set to 25 u, melted the middle of the stack at 5000 K, held it at 3200 K for 4.5 ps, cooled it to 1400 K in 9 ps and then to 100 K, and relaxed it. r²SCAN in our DFT code at 500 eV (PAW, Γ point, dipole correction) then relaxed it for up to 12 steps, towards 0.12 eV/Å. Atoms tagged 0 stayed where the potentials put them, and those tagged 2 moved as one body. The undoped stacks' and crystalline oxides' values were calculated beforehand in our DFT code, with the same PAW files. A threshold shift is the vacuum step of a blank, which is the same stack with a layer of HfO₂, less this stack's. The learned potential is poor for open 4f shells, so it melted La in place of Nd, and only the DFT relaxation tells the two apart. There Nd is trivalent, with its 4f electrons held in the core, so their levels are left out of the gap.", "check_against_measurements": "This method missed its check: for six elements, differences between mean shifts were 0.32 V off, where 0.25 was allowed and predicting no change gives 0.44. That supports a large change's direction, and not its size. The other quantities are unchecked. No measured shift was compared for Nd. No measured shift was compared for W.", "limits": "There is no silicon channel, gate metal or fixed charge, and the layer was put at the interface by hand. The potentials have no explicit long-range electrostatics. PET-MAD's energies favour large dipoles more than r²SCAN's do, so it probably exaggerates differences between layers. The slab's free faces can set its gap. The melt's height is fixed by an assumed volume for each oxide, which the added thickness mostly repeats.", "note": "This is one small glass. Its step scatters from glass to glass by 0.6 to 1.2 V, depending on the layer, so only the mean of many is a prediction. A state's shares are as our DFT code divides it among the atoms, and another division would give other shares.", "caution": "Some of these results are doubtful; see the notes after them.", "zero_of_the_shifts": "The blank only adds HfO₂ to HfO₂, which should shift nothing, yet its vacuum step lies 0.26 ± 0.05 V from that of the stack with no layer, for an unknown cause. So the zero of these shifts is unsure by about that much, and those from the blank were mostly more negative than the measured ones.", "threshold_shift_of_all_cells_V": {"mean": -0.322, "standard_error": 0.081, "cells": 128, "mean_from_the_stack_with_no_layer": -0.058}, "r2SCAN": {"vacuum_step_hafnia_less_silica_eV": -0.071, "slab_gap_eV": 3.173, "highest_filled_state_shares": {"O": 0.96, "Si": 0.0, "Hf": 0.04, "Nd": 0.0, "W": 0.0}, "lowest_empty_state_shares": {"O": 0.38, "Si": 0.0, "Hf": 0.06, "Nd": 0.04, "W": 0.53}, "threshold_shift_V": -0.703, "largest_force_left_eV_per_angstrom": 0.042, "dopants": {"Nd": {"effective_coordination_number": 4.94, "oxygen_bond_angstrom": 2.353, "share_of_its_oxygens_on_Si": 0.24, "share_of_its_oxygens_on_Hf": 0.52}, "W": {"effective_coordination_number": 4.7, "oxygen_bond_angstrom": 1.85, "share_of_its_oxygens_on_Si": 0.05, "share_of_its_oxygens_on_Hf": 0.67}}, "Si_O_Si_bridges": 43, "oxygens_on_one_Si": 9, "O_O_bonds": 0}, "structure_from_the_learned_potentials": {"cell_angstrom": [10.5, 10.5, 30.0], "elements": "O O O O O O Si O O O O Si O Si O O O O O O Si Si O O O Si O O Si Si O O Si O O O Si Si O O O Si O Si O Si O O O O O Si Si Si O O Si Si O Si O Si O Si O O O Si O O O Si O O O Hf O O O Hf Hf Hf O O O Hf Hf O O O O O O O O O O O Hf O O Hf O Hf O Hf O O Hf Hf O O Hf O O Hf Hf Hf O O O O O Hf Hf Hf O O O O O O Hf O O O Hf Hf O O Hf Hf O O O O Nd O O O O Nd O O O O Nd O O O O W O W O W Nd O O W", "tags": "10001101011011010100010001101011110100110100101110011000110110110010001012112222121121221212222111111221211221212112211222212111121221121112221211111111111111111111111111", "positions_angstrom": [[10.118, 5.889, 15.393], [0.661, 9.747, 8.153], [6.392, 0.08, 5.888], [7.056, 6.276, 7.778], [8.95, 0.622, 11.493], [6.775, 4.234, 9.745], [3.548, 4.322, 8.4], [10.074, 9.312, 12.839], [1.014, 5.761, 5.53], [2.248, 8.237, 9.486], [5.073, 1.05, 13.031], [2.032, 4.522, 5.829], [3.532, 6.379, 12.121], [6.279, 9.427, 9.829], [0.21, 8.219, 6.035], [8.594, 1.993, 9.393], [8.786, 9.761, 6.878], [3.791, 5.437, 9.6], [6.623, 9.384, 8.302], [3.448, 2.837, 9.047], [7.683, 5.137, 8.709], [3.234, 9.453, 10.0], [4.848, 4.446, 7.431], [6.923, 8.059, 5.953], [3.56, 4.6, 5.177], [2.341, 6.649, 13.254], [4.944, 4.16, 11.568], [0.083, 6.417, 7.942], [0.693, 8.167, 8.959], [8.781, 2.547, 7.902], [7.343, 8.516, 10.592], [8.78, 2.376, 15.693], [10.327, 2.082, 15.163], [3.026, 9.876, 11.593], [0.452, 0.403, 5.775], [0.764, 3.42, 15.137], [10.4, 6.648, 6.332], [6.131, 1.59, 6.456], [1.784, 5.262, 13.844], [8.742, 7.128, 12.165], [1.228, 3.154, 5.38], [0.982, 5.045, 15.264], [7.602, 1.926, 7.015], [0.953, 1.858, 6.341], [1.07, 7.29, 12.441], [5.069, 4.354, 5.824], [8.386, 6.072, 9.868], [4.762, 8.916, 10.026], [7.202, 4.609, 12.758], [2.431, 1.623, 6.951], [10.278, 2.245, 7.395], [9.257, 0.199, 13.049], [7.825, 1.34, 10.633], [3.51, 1.493, 8.143], [5.62, 2.829, 5.504], [5.017, 1.381, 7.609], [7.621, 6.981, 10.958], [6.572, 4.024, 11.38], [8.871, 6.285, 5.845], [4.5, 5.648, 11.056], [10.303, 8.166, 10.31], [7.275, 6.494, 6.186], [6.03, 6.426, 11.187], [10.181, 7.959, 11.964], [2.263, 4.556, 7.441], [8.531, 4.134, 7.771], [7.126, 2.487, 11.552], [10.399, 9.663, 6.708], [6.222, 5.468, 5.432], [3.064, 0.186, 8.952], [6.527, 0.438, 10.31], [7.186, 9.444, 6.767], [3.201, 7.474, 18.641], [4.011, 10.204, 24.81], [3.202, 10.476, 18.537], [8.923, 6.002, 17.054], [9.248, 2.557, 22.809], [7.508, 7.763, 24.765], [7.513, 10.206, 24.813], [5.759, 3.804, 24.393], [8.358, 2.782, 17.688], [7.51, 1.146, 23.288], [0.112, 7.167, 18.382], [8.924, 9.193, 19.809], [4.009, 2.511, 24.76], [3.229, 7.165, 16.592], [4.014, 6.391, 23.287], [9.26, 0.027, 22.999], [0.549, 3.807, 21.13], [4.008, 4.954, 24.818], [1.956, 2.476, 19.3], [2.254, 2.55, 22.808], [0.514, 4.95, 24.823], [9.256, 7.804, 22.807], [5.762, 0.028, 22.996], [0.505, 0.23, 18.665], [2.198, 5.162, 19.727], [4.048, 6.364, 21.235], [2.665, 3.415, 20.929], [5.69, 10.494, 19.35], [7.048, 3.83, 20.662], [5.763, 9.056, 24.385], [5.756, 2.554, 22.805], [5.777, 5.633, 20.498], [7.509, 4.955, 24.822], [8.999, 4.036, 21.14], [9.395, 2.716, 19.514], [0.504, 2.508, 24.763], [9.258, 3.805, 24.397], [5.817, 2.152, 20.349], [5.762, 5.275, 23.003], [8.27, 0.822, 18.202], [7.51, 6.394, 23.293], [3.806, 1.451, 21.058], [5.729, 7.783, 19.724], [2.264, 9.053, 24.386], [0.514, 6.388, 23.29], [9.228, 7.264, 20.278], [0.464, 6.672, 21.223], [2.27, 7.8, 22.801], [7.503, 2.512, 24.766], [4.018, 7.761, 24.758], [9.262, 5.278, 23.01], [2.122, 0.193, 20.223], [4.01, 1.142, 23.285], [2.315, 7.157, 20.482], [1.2, 8.835, 19.896], [3.0, 7.463, 14.493], [0.45, 0.904, 21.185], [0.519, 7.759, 24.757], [9.469, 5.256, 19.634], [2.262, 5.272, 23.0], [9.261, 9.057, 24.39], [3.513, 9.108, 20.664], [9.982, 4.107, 17.404], [0.512, 10.2, 24.816], [0.621, 4.126, 19.051], [9.224, 0.642, 20.034], [7.54, 1.238, 21.096], [2.258, 0.024, 22.997], [0.509, 1.14, 23.29], [2.26, 3.804, 24.393], [4.597, 3.847, 20.608], [5.763, 7.803, 22.801], [9.608, 9.123, 16.903], [0.592, 1.087, 16.131], [6.287, 6.305, 14.376], [3.91, 3.319, 17.204], [4.811, 5.898, 16.226], [6.255, 2.736, 18.294], [7.663, 6.271, 21.201], [7.401, 9.094, 17.599], [4.861, 8.735, 17.244], [5.86, 3.775, 15.344], [7.633, 7.072, 15.85], [7.48, 4.57, 17.094], [2.656, 1.227, 16.77], [8.082, 7.138, 18.511], [1.975, 5.586, 16.472], [5.227, 8.793, 13.447], [5.455, 5.341, 18.584], [4.606, 9.04, 19.117], [3.204, 10.469, 14.655], [0.505, 8.954, 17.971], [7.904, 0.178, 13.893], [5.417, 4.236, 17.124], [6.991, 2.279, 14.012], [10.167, 1.435, 13.656], [1.84, 8.829, 16.792], [4.096, 10.102, 13.184]]}, "structure_after_r2SCAN": {"cell_angstrom": [10.5, 10.5, 30.0], "elements": "O O O O O O Si O O O O Si O Si O O O O O O Si Si O O O Si O O Si Si O O Si O O O Si Si O O O Si O Si O Si O O O O O Si Si Si O O Si Si O Si O Si O Si O O O Si O O O Si O O O Hf O O O Hf Hf Hf O O O Hf Hf O O O O O O O O O O O Hf O O Hf O Hf O Hf O O Hf Hf O O Hf O O Hf Hf Hf O O O O O Hf Hf Hf O O O O O O Hf O O O Hf Hf O O Hf Hf O O O O Nd O O O O Nd O O O O Nd O O O O W O W O W Nd O O W", "tags": "10001101011011010100010001101011110100110100101110011000110110110010001012112222121121221212222111111221211221212112211222212111121221121112221211111111111111111111111111", "positions_angstrom": [[9.783, 5.518, 15.124], [0.661, 9.747, 8.153], [6.392, 0.08, 5.888], [7.056, 6.276, 7.778], [8.821, 0.283, 11.225], [6.767, 4.183, 9.685], [3.548, 4.322, 8.4], [10.087, 9.185, 12.728], [1.014, 5.761, 5.53], [2.205, 8.165, 9.368], [4.982, 0.649, 12.931], [2.032, 4.522, 5.829], [3.452, 6.116, 12.111], [6.18, 9.373, 9.804], [0.21, 8.219, 6.035], [8.58, 1.944, 9.359], [8.786, 9.761, 6.878], [3.774, 5.441, 9.563], [6.623, 9.384, 8.302], [3.448, 2.837, 9.047], [7.683, 5.137, 8.709], [3.159, 9.382, 9.932], [4.848, 4.446, 7.431], [6.923, 8.059, 5.953], [3.56, 4.6, 5.177], [2.138, 6.381, 13.096], [4.926, 4.009, 11.445], [0.083, 6.417, 7.942], [0.642, 8.105, 8.896], [8.781, 2.547, 7.902], [7.197, 8.451, 10.608], [8.457, 2.037, 15.416], [10.019, 1.803, 14.893], [2.9, 9.66, 11.539], [0.452, 0.403, 5.775], [0.49, 3.103, 14.901], [10.4, 6.648, 6.332], [6.131, 1.59, 6.456], [1.506, 5.0, 13.608], [8.672, 7.069, 12.126], [1.228, 3.154, 5.38], [0.674, 4.727, 15.01], [7.602, 1.926, 7.015], [0.953, 1.858, 6.341], [0.98, 7.078, 12.193], [5.069, 4.354, 5.824], [8.33, 6.056, 9.88], [4.678, 8.825, 9.926], [7.138, 4.491, 12.677], [2.431, 1.623, 6.951], [10.278, 2.245, 7.395], [9.077, -0.048, 12.814], [7.752, 1.201, 10.507], [3.51, 1.493, 8.143], [5.62, 2.829, 5.504], [5.017, 1.381, 7.609], [7.523, 6.929, 10.977], [6.561, 3.897, 11.301], [8.871, 6.285, 5.845], [4.466, 5.518, 11.028], [10.208, 8.114, 10.203], [7.275, 6.494, 6.186], [5.944, 6.346, 11.205], [10.113, 7.84, 11.844], [2.263, 4.556, 7.441], [8.531, 4.134, 7.771], [7.142, 2.369, 11.463], [10.399, 9.663, 6.708], [6.222, 5.468, 5.432], [3.064, 0.186, 8.952], [6.371, 0.414, 10.219], [7.186, 9.444, 6.767], [2.828, 7.025, 18.36], [3.587, 9.637, 24.442], [2.805, 9.932, 18.246], [8.536, 5.565, 16.761], [8.824, 1.99, 22.44], [7.083, 7.196, 24.396], [7.089, 9.639, 24.444], [5.334, 3.238, 24.024], [7.936, 2.326, 17.399], [7.086, 0.579, 22.919], [-0.331, 6.65, 18.056], [8.521, 8.69, 19.434], [3.585, 1.944, 24.391], [2.941, 6.773, 16.35], [3.59, 5.824, 22.918], [8.836, -0.54, 22.63], [0.145, 3.286, 20.768], [3.584, 4.387, 24.45], [1.558, 1.997, 18.875], [1.83, 1.984, 22.439], [0.09, 4.384, 24.454], [8.831, 7.238, 22.439], [5.338, -0.539, 22.627], [0.129, -0.277, 18.313], [1.818, 4.658, 19.39], [3.641, 5.826, 20.874], [2.246, 2.862, 20.563], [5.298, 10.015, 19.045], [6.64, 3.286, 20.215], [5.339, 8.489, 24.016], [5.332, 1.987, 22.436], [5.355, 5.092, 20.119], [7.084, 4.388, 24.454], [8.572, 3.502, 20.784], [9.013, 2.203, 19.158], [0.08, 1.942, 24.395], [8.833, 3.238, 24.029], [5.398, 1.614, 19.998], [5.338, 4.708, 22.634], [7.838, 0.342, 17.841], [7.086, 5.827, 22.924], [3.366, 0.915, 20.694], [5.357, 7.294, 19.422], [1.84, 8.486, 24.017], [0.09, 5.821, 22.922], [8.806, 6.751, 19.964], [0.05, 6.126, 20.87], [1.846, 7.233, 22.432], [7.079, 1.945, 24.397], [3.593, 7.194, 24.39], [8.838, 4.711, 22.642], [1.705, -0.38, 19.915], [3.586, 0.575, 22.917], [1.902, 6.621, 20.16], [0.772, 8.296, 19.567], [2.732, 7.24, 14.313], [0.031, 0.38, 20.823], [0.095, 7.192, 24.389], [9.045, 4.742, 19.316], [1.838, 4.706, 22.632], [8.837, 8.49, 24.022], [3.123, 8.59, 20.383], [9.571, 3.669, 17.087], [0.088, 9.633, 24.448], [0.222, 3.672, 18.712], [8.809, 0.142, 19.654], [7.133, 0.71, 20.73], [1.834, -0.542, 22.628], [0.085, 0.574, 22.921], [1.836, 3.237, 24.024], [4.178, 3.307, 20.265], [5.339, 7.236, 22.432], [9.179, 8.632, 16.583], [0.216, 0.688, 15.763], [5.915, 6.017, 14.14], [3.518, 2.823, 16.721], [4.454, 5.453, 15.852], [5.808, 2.238, 17.888], [7.245, 5.702, 20.852], [6.997, 8.561, 17.366], [4.54, 8.231, 16.963], [5.536, 3.365, 14.976], [7.267, 6.731, 15.638], [7.068, 4.131, 16.823], [2.201, 0.845, 16.632], [7.644, 6.604, 18.252], [1.649, 5.228, 16.227], [5.044, 8.405, 13.419], [4.935, 4.84, 18.22], [4.22, 8.55, 18.845], [3.085, 10.19, 14.622], [0.075, 8.446, 17.636], [7.694, -0.162, 13.581], [5.027, 3.752, 16.74], [6.83, 1.964, 13.772], [9.811, 1.328, 13.336], [1.417, 8.334, 16.482], [3.949, 9.756, 13.155]]}, "notes_on_the_results": {"known_limit": "Where our DFT code holds a lanthanide's 4f shell in the core, it uses pslibrary's PAW files with an added f projector. That projector was set by agreement with VASP, so a repeat in VASP isn't wholly independent. "}, "run_times": ["melt and quench of 2 cells with the learned potential PET-MAD, 64 runs (170 atoms): 2,180 to 5,684 s each on 4 vCPUs (AMD EPYC, Intel Xeon).", "r²SCAN relaxation in our DFT code, 128 runs (170 atoms): 143 to 1,262 s each on 16 vCPUs (AMD EPYC, Intel Xeon).", "HSE06 single point in our DFT code, 4 runs (170 atoms): 430 to 771 s each on 16 vCPUs (AMD EPYC, Intel Xeon)."]}